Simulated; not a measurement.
{"step": "Mo(CH3)Cl4* + H* → MoCl4* + CH4*", "face": "Mo(110)", "about": "Part of a network of reactions for the thermal atomic layer deposition of Mo on itself. The slab was cut from the crystal at rev-vdW-DF2's lattice (a = 3.149 Å), and is 6.7 Å thick, with its lowest 50% of atoms held. In rev-vdW-DF2's tests of this slab with Cl, CO and an adatom, a finer k-mesh than the energies' moved an energy of adsorption by up to 0.03 eV (1.5%), a wider cell (where the site was the same) by 0.02 eV (0.8%), and more held layers by 0.02 eV (0.9%), where the percentages are of those energies' mean size. ", "method": "Plane-wave PAW DFT in our DFT code. rev-vdW-DF2 made the structures and vibrations, from starts that learned potentials proposed, and r²SCAN+rVV10, optB88-vdW and RPBE are single points on those structures. optB88-vdW is close kin to rev-vdW-DF2, so their agreement shows little, and RPBE has no dispersion, so it binds large fragments too weakly. A star marks what is adsorbed. Each fragment is alone in its cell on a clean face, where a film that grows is crowded and rough. Energies are electronic, with no zero-point energy unless they say so. The slab is Mo64, with its lowest 32 atoms held, in a cell of 1.12 nm² by 27.5 Å, with a dipole correction. Its k-mesh is 2×2 shifted for structures and 3×3 for energies, which are extrapolated from a Gaussian smearing of 0.2 eV. Each energy had a search for lower electronic states. rev-vdW-DF2's also tested for a magnet, and the other methods have spin only where it found one. Wavenumbers are with the slab held still, so by the reduced mass the stretch of a bond to one of its atoms is too low, by up to about half where that atom is much the lighter. Reactants and products are each at their lowest found, and apart, from runs that aren't among those timed here. For a metal complex that any cycle doses, a whole silane, H2, O2, O3 and N2O, that is only among the forms in which it lands from the gas. Atoms count as bonded within 1.22 times the sum of their covalent radii plus 0.1 Å, and hollows of different stacking aren't told apart.", "search": "The learned potential PET-MAD began 36 scans and 80 guesses with the bonds half made, and refined the lowest, which it also tried at 24 other places. Another learned potential climbed from 32 copies of the lowest tops. DFT tried 3 of the lowest paths, and a lower one may exist. Moves between sites and conformers are taken to be faster than the step. One calculator jumped between all these structures, which is the likely cause of any warning on its trajectory's energy.", "known_errors": ["Against 15 barriers of small molecules on Ru, Rh, Ir and NiAl, derived from measurements (three are those of functionals that match molecular beams, one of them RPBE), the mean absolute error was 0.41 eV (46% of the mean size) in rev-vdW-DF2, 0.50 (55%) in r²SCAN+rVV10, 0.35 (39%) in optB88-vdW and 0.16 (18%) in RPBE. On average rev-vdW-DF2 put the 7 from the gas 0.56 eV (77%) too low, the 5 splittings on the surface 0.29 eV (31%) too low and the 3 recombinations 0.28 eV (22%) too high. In rev-vdW-DF2, 29 differences between them of over 0.2 eV (0.87 on average) were 58% off, and 86% had the right sign. So rev-vdW-DF2 missed our pass mark (0.2 eV and 25%, with differences under 50% off and 85% right in sign). RPBE met it. Trends between faces are barely tested. No measured case had a halogen, a precursor or a large ligand, or was on Mo or a silicide.", "In all 26 whole reactions that were checked against tabulated enthalpies (of metal halides, carbonyls and RuO₄), all four methods put the way from the gaseous precursor to the film too far uphill, by a mean 1.6 to 1.9 eV a molecule (47% to 57% of the mean size). Their spread doesn't show this error, and how it's shared among the steps is unknown.", "A random 162 steps were searched again on PET-MAD alone, about three times as hard and from another seed. In rev-vdW-DF2 its top was over 0.1 eV lower (about 14% of a typical barrier) in 24, and that much higher in 11. Only 10 of the lower ones were converged saddles that lead to the products, and those were at most 0.5 eV lower.", "As a test of the program alone, VASP made r²SCAN+rVV10 single points on the same structures for 1099 steps of smaller fragments without spin. Its barriers differed from our DFT code's by a mean 0.004 eV (0.6% of their mean size), and by at most 0.03."], "outcome": "On the lowest proposed path DFT couldn't converge this step's saddle, so the barrier is only an estimate, which may be too high or too low. The top is no stationary point: DFT relaxed it with its reacting coordinates held where PET-MAD's path was highest, and with springs on any other bond within the adsorbate that was about to part. ", "in_rev-vdW-DF2": {"apart": {"H*": "H to 3 Mo", "MoCl4*": "Mo to 4 Mo; Cl to 1 Mo (×2); Cl to 3 Mo (×2)", "CH4*": "no bond to the slab"}, "at_the_top": {"bonds_to_the_slab_Å": {"Mo1–Mo(s)": [2.47, 2.53, 2.75, 3.08], "Cl6–Mo(s)": [2.49, 2.59], "Cl7–Mo(s)": [2.6, 2.65, 2.7], "Cl8–Mo(s)": [2.44, 2.62, 2.66], "Cl9–Mo(s)": [2.58, 2.61, 2.79], "H10–Mo(s)": [1.97, 1.98, 2.08]}, "own_bonds_Å": {"Mo1–C2": 2.23, "Mo1–Cl6": 2.86, "Mo1–Cl7": 2.87, "Mo1–Cl8": 2.89, "Mo1–Cl9": 2.86}, "bader_charge_e": -2.58, "bader_charges_e": {"Mo1": 0.62, "C2": -0.39, "Cl6": -0.6, "Cl7": -0.62, "Cl8": -0.6, "Cl9": -0.62}, "work_function_eV": {"clean": 4.84, "with_it": 4.38}, "d_band_centre_of_the_bonded_atoms_when_clean_eV": -0.21, "largest_move_of_a_slab_atom_Å": 0.15, "wavenumbers_cm-1": "129i 82i 59i 69 94 109 110 131 139 149 185 188 194 202 236 245 270 317 374 513 671 727 904 1173 1251 1336 1372 2660 2953 3040", "structure_Å": "Mo1 0.00 0.00 1.92; C2 1.47 -1.45 2.78; H3 1.30 -0.73 3.65; H4 1.02 -2.40 3.09; H5 2.56 -1.55 2.74; Cl6 2.43 1.49 2.20; Cl7 -2.85 0.19 2.07; Cl8 -1.09 -2.67 1.95; Cl9 -0.89 2.72 2.06; H10 1.76 -2.96 1.23; Mo(s) -0.64 -1.34 -0.05; Mo(s) -1.54 1.23 0.01; Mo(s) 2.11 -1.36 0.13; Mo(s) 1.21 1.19 0.05; Mo(s) 3.95 1.18 0.13; Mo(s) -3.41 -1.30 0.00; Mo(s) -4.34 1.28 0.09; Mo(s) -2.46 -3.85 0.00; Mo(s) 0.30 -3.96 0.14; Mo(s) -2.50 3.85 0.09; Mo(s) 0.27 3.81 0.03; Mo(s) 3.02 -3.91 0.04"}}, "notes": ["Mo(CH3)Cl4* has no energy, as it relaxed to Mo(CH3)* + 4 Cl*.", "Past the top further bonds part, to give MoCl2* + CH4* + 2 Cl*, so the path doesn't end at the equation's products, and any backward rate follows only from detailed balance."], "run_times": ["a search for a fragment's poses with the learned potential PET-MAD (73 atoms): 597 s on 16 vCPUs (AMD EPYC).", "a search for a step's saddles with the learned potential PET-MAD (74 atoms): 3,310 s on 16 vCPUs (AMD EPYC).", "rev-vdW-DF2 search for a saddle and its ends in our DFT code, with the learned potential PET-MAD choosing the steps (74 atoms): 5,509 s on 16 vCPUs (Intel Xeon).", "rev-vdW-DF2 relaxation of a slab in our DFT code (64 atoms): 29 s on 16 vCPUs (AMD EPYC).", "rev-vdW-DF2 single point on a slab in our DFT code, with a search for lower electronic states, 3 runs (64 to 74 atoms): 26 to 318 s each on 16 vCPUs (AMD EPYC).", "r²SCAN+rVV10 single point on a slab in our DFT code, with a search for lower electronic states, 2 runs (64 to 74 atoms): 130 to 266 s each on 16 vCPUs (AMD EPYC).", "optB88-vdW single point on a slab in our DFT code, with a search for lower electronic states, 2 runs (64 to 74 atoms): 62 to 204 s each on 16 vCPUs (AMD EPYC, Intel Xeon).", "RPBE single point on a slab in our DFT code, with a search for lower electronic states, 2 runs (64 to 74 atoms): 35 to 71 s each on 16 vCPUs (AMD EPYC, Intel Xeon).", "searches for saddles and their ends with a learned potential, and not DFT (74 atoms): 33 s on one shared H100.", "rev-vdW-DF2 force constants of an adsorbate by finite differences in our DFT code, 2 runs (74 atoms): 484 to 1,391 s each on 16 vCPUs (AMD EPYC, Intel Xeon)."]}